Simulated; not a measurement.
{"formula": "Hf6IrSb2", "space_group": "P-62m", "property": "orbital make-up of the electronic states", "method": {"name": "r²SCAN, with Löwdin's projections of the states", "program": "our DFT code", "known_error": "In our tests on 61 crystals, our DFT code and VASP agreed within 0.05 eV on a centre and 1 point on a share nine times in ten, but another choice of orbitals often changes a share by 10 to 60% of itself, and typically moves a centre by 0.1 eV, or by 0.3 for an early metal's d and 0.7 for a metal's p."}, "notes": ["Our DFT code projects the states on free atoms' orbitals, made orthogonal by Löwdin's method, and our own script averages over energy, so counts and shares are approximate.", "A shell's centre is the mean energy of the middle 80% of its filled states, over all its element's atoms, and its marks are the means around their 10% and 90% points. Its count includes its share of the bonds, so a formally empty shell has one too.", "Energies are from the Fermi level, and states are counted down to −12 eV, or −17 for Hf 5d, Sb 5s and Sb 5p. A shell may have gaps between its marks, so its centre is a mean and needn't be a level. Weight in a distant band can pull a mark far out, and the centre too.", "Densities of states are of both spins, and are converged to about 5%, except beside narrow peaks and in dips. Those at the Fermi level are averaged over about 0.1 eV, so beside a steep edge they take in its tail.", "The rest of the states lies in shells that aren't named, such as most elements' outer s, or in no orbital, as between the atoms. Most metals' empty p shells aren't projected on, so their neighbours' counts and shares take in part of that weight.", "These states are calculated without spin–orbit coupling, which would split Hf 5d, Ir 5d and Sb 5p."], "structure": {"cell": {"a": 7.78, "c": 3.617}, "sites": [["Hf", "3f", 0.4007, 0, 0], ["Hf", "3g", 0.7505, 0, 0.5], ["Ir", "1a", 0, 0, 0], ["Sb", "2d", "1/3", "2/3", 0.5]], "relaxed_in": "r²SCAN", "starting_structure": "a calculated one, made by putting other elements into a structure from the Materials Project or the Crystallography Open Database and relaxing it with the learned potential PET-OMat"}, "values": {"filled_shells": {"Hf 5d": {"electrons_per_atom": 3.1, "centre_eV": -2.12, "lower_mark_eV": -5.4, "upper_mark_eV": -0.4}, "Ir 5d": {"electrons_per_atom": 7.8, "centre_eV": -3.6, "lower_mark_eV": -4.6, "upper_mark_eV": -1.9}, "Sb 5s": {"electrons_per_atom": 1.4, "centre_eV": -10.59, "lower_mark_eV": -11.4, "upper_mark_eV": -7.5}, "Sb 5p": {"electrons_per_atom": 3.6, "centre_eV": -3.97, "lower_mark_eV": -5.8, "upper_mark_eV": -1.6}}, "states_at_the_fermi_level_per_eV_per_atom": 0.5, "mean_states_per_eV_per_atom_in_ranges_from_the_fermi_level": {"−1.5 to 0 eV": 0.85, "−0.3 to 0 eV": 0.56, "0 to 0.3 eV": 0.49, "0 to 1.5 eV": 0.56}, "shares_at_the_fermi_level_percent": {"Hf 5d": 83, "Ir 5d": 6, "Sb 5p": 2, "the rest": 9}, "states_at_the_fermi_level_per_eV_per_atom_of_its_element": {"Hf 5d": 0.62, "Ir 5d": 0.28, "Sb 5s": 0.005, "Sb 5p": 0.044}}, "ground_state": {"method": "r²SCAN", "program": "our DFT code", "energy_above_hull_meV_per_atom": 0, "magnetic_order": "none"}, "notes_on_the_results": {"notes": ["Within 1.5 eV of the Fermi level the density of states, per eV and atom and averaged over about 0.1 eV, is highest (1.20) at −0.55 eV. It stays above half of that from −1.88 to −0.23 eV, which reaches beyond those 1.5 eV. Within 1.5 eV of the Fermi level it is lowest (0.45) at +0.90 eV."]}, "run_times": {"this_property": ["Our DFT code, r²SCAN single point with density of states (9 atoms, 360 k-points, 1,800-point k-mesh for the density of states): 35 s on 16 vCPUs (AMD EPYC)."]}}